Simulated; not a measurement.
{"formula": "Cs2Tl2Te2Se", "space_group": "C2/m", "property": "optical response and colour of a metal", "method": {"name": "r²SCAN+rVV10", "program": "dft", "known_error": "In our tests on 21 metals, its reflectance near 633 nm missed the measured one by 4 percentage points in the median, but by 19 to 28 in copper, TiN and AuAl₂, and in an earlier test by 38 in VN."}, "notes": ["The spectrum is that of independent particles, without local fields or spin–orbit coupling. The free electrons' damping isn't calculated, but taken as 0.1 eV. The transitions between bands are smeared by 0.1 eV, and their lifetimes, which would smooth peaks and dips, are left out.", "A reflectance is a flat surface's at normal incidence, and the colour is that of its mirror reflection in daylight. They and ε are means over polarisations. The film is free-standing and has that mean ε, and the sunlight is AM1.5G. The sphere is far smaller than the wavelength, and a value for a range is a mean over photon energy. The dip is the lowest clear local minimum from 390 to 750 nm, and its place is only rough."], "caution": "Some of these results are doubtful; see the notes after them.", "values": {"unscreened_plasma_energy_of_free_electrons_eV": null, "polarisation_of_plasmon_and_onset": "none, as they are those of the mean ε", "lowest_plasmon_eV": null, "interband_onset_eV": null, "reflectance_percent": {"450 nm": 22, "550 nm": 31, "633 nm": 48, "650 nm": 49}, "permittivity_at_633_nm": {"ε1": 4.2, "ε2": 3.8}, "dip_in_reflectance": {"wavelength_nm": 480, "reflectance_percent": 18}, "interband_ε2": {"0.5 eV": 9.0, "0.75 eV": 8.3, "1 eV": 9.1, "1.25 eV": 15, "1.5 eV": 9.4, "2 eV": 3.9, "3 eV": 4.6, "5 eV": 7.1}, "colour_CIELAB": {"L*": 64, "a*": 16, "b*": 19, "C*": 25}, "sunlight_absorbed_by_an_opaque_piece_percent": 65, "daylight_through_a_10_nm_film_percent": 68, "width_of_hyperbolic_range_eV": 0.7, "absorption_of_a_small_sphere_in_water_um2_per_um3": {"400 to 700 nm": 19, "700 to 1350 nm": 2.2}, "mean_interband_ε2_from_800_to_2500_nm": 11}, "structure": {"cell": {"a": 16.027, "b": 4.799, "c": 9.294, "beta": 123.61}, "sites": [["Cs", "4i", 0.4466, 0, 0.6762], ["Tl", "4i", 0.1923, 0, 0.085], ["Te", "4i", 0.17, 0, 0.7246], ["Se", "2a", 0, 0, 0]], "relaxed_in": "r²SCAN+rVV10", "starting_structure": "a calculated one from the Alexandria database"}, "ground_state": {"method": "r²SCAN+rVV10", "program": "dft", "energy_above_hull_meV_per_atom": 43, "magnetic_order": "none"}, "notes_on_the_results": {"notes": ["In this method it is a semimetal, whose few free carriers depend on how the Fermi level is smeared. Their plasma energy comes out about 0.7 eV (1.1 at 16° from a, 0.5 along b and 0.2 at 17° from c), which is too rough to count as a value, and the plasmon gets none either.", "Up to 8 eV, the mean ε₂ of the transitions between bands has local peaks of 16 at 1.3 eV, 4.0 at 2.1 eV, 5.4 at 2.9 eV and 8.7 at 4.6 eV. It is already over 1 at 0.3 eV, the lowest energy that is looked at, so no onset is given.", "At 633 nm, by axis, ε is −4.5 + 0.94i at 11° from a, 8.2 + 1.5i at 23° from c and 8.8 + 9.0i along b. Depending on the polarisation, the reflectance runs from 24 to 85%, a contrast of 61 points.", "Between 0.5 and 5 eV, a small sphere of it in water absorbs with its most prominent peak at 2.02 eV, where its cross-section for each volume is 79 μm² per μm³ and ε is −3.4 + 0.95i for the polarisation that absorbs most. The sphere's plasmon needs ε₁ near −3.5 and a small ε₂.", "From 1.50 eV to 2.20 eV the crystal is hyperbolic: ε₁ is negative for one polarisation and positive for another, and in both larger in size than ε₂. The loss matters least at 1.67 eV, where ε is −17 + 2.0i at 11° from a and 7.2 + 0.88i at 22° from c. Its lower end is set by the negative ε₁, and just beyond it ε is −26 + 27i at 13° from a. Its upper end is set by the negative ε₁, and just beyond it ε is −1.2 + 1.2i at 9° from a.", "The remaining notes are on the crystal's structure and ground state.", "The ground state's bands, in r²SCAN+rVV10, touch or overlap only slightly, and that functional can close a real gap."]}, "run_times": {"this_property": ["r²SCAN+rVV10 single point with independent-particle optics (7 atoms, 225 k-points, 124 bands, k·p interpolation between the k-points): 43 s on 16 vCPUs (Intel Xeon)."]}}